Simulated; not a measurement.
{"formula": "CaRh2PdC", "space_group": "P4/mmm", "property": "relaxed structure and formation energy", "method": {"name": "r²SCAN", "program": "dft", "known_error": "On alloys and other crystals with few anions or none in our tests, it missed measured formation enthalpies by 0.05 eV per atom and volumes by 1.5% on average. Its competing phases and elements may have used any of our builds. Put on one zero, their energies agreed within 0.13 meV per atom in nine of ten, but about one magnetic run in fifty ended in another state."}, "notes": ["A learned potential took the relaxation's first steps, and DFT finished it. No distortion of lower symmetry was looked for, except any that an order of spins or orbitals brings, so the crystal may be unstable against one.", "The hull is built from a list of measured and predicted phases of these elements, in the same method. Most of those were relaxed by a learned potential and then loosely by DFT, which in a few left the potential's cell as it was.", "In our tests the cohesive energies of 22 transition metals missed by 0.4 eV per atom on average, and a compound carries its elements' errors in proportion.", "The states at the Fermi level are averaged over about 0.1 eV.", "Our list of phases has no other structure of this formula, so none was compared."], "values": {"formation_energy_eV_per_atom": -0.308, "energy_above_hull_meV_per_atom": 50, "cohesive_energy_eV_per_atom": 5.24, "band_gap_eV": 0.0, "states_at_fermi_level_per_eV_per_atom": 0.18, "unenhanced_sommerfeld_coefficient_mJ_per_K2_per_mol_of_atoms": 0.42, "density_g_per_cm3": 8.36, "volume_Å3_per_atom": 14.47, "magnetic_order": "none", "dimensions_of_bonding": 3, "is_polar": false, "nearest_neighbours_Å": {"Rh–C": 2.05, "Pd–C": 2.16, "Ca–Pd": 2.89}, "neighbours": {"Ca": "4 Pd at 2.89 Å and 8 Rh at 2.98 Å [cuboctahedron]", "Rh": "2 C at 2.05 Å (180° apart), 4 Rh at 2.89 Å, 4 Ca at 2.98 Å and 4 Pd at 2.98 Å", "Pd": "2 C at 2.16 Å (180° apart), 4 Ca at 2.89 Å and 8 Rh at 2.98 Å", "C": "4 Rh at 2.05 Å and 2 Pd at 2.16 Å [CRh₄Pd₂ octahedron]"}, "lowest_mixture_of_other_formulas": [{"formula": "CaRh3C", "space_group": "Pm-3m", "share_of_atoms": 0.5, "formation_energy_eV_per_atom": -0.286, "structure_is_from": "OQMD"}, {"formula": "CaPd2", "space_group": "Fd-3m", "share_of_atoms": 0.3, "formation_energy_eV_per_atom": -0.716, "structure_is_from": "the Materials Project"}, {"formula": "C", "share_of_atoms": 0.1}, {"formula": "Rh", "share_of_atoms": 0.1}], "energy_above_that_mixture_meV_per_atom": 50}, "structure": {"cell": {"a": 4.09, "c": 4.325}, "sites": [["Ca", "1a", 0, 0, 0], ["Rh", "2e", 0, 0.5, 0.5], ["Pd", "1c", 0.5, 0.5, 0], ["C", "1d", 0.5, 0.5, 0.5]], "relaxed_in": "r²SCAN", "before_relaxation": {"source": "a calculated one from the Alexandria database", "space_group": "P4/mmm", "cell": {"a": 4.135, "c": 4.35}, "sites": [["Ca", "1a", 0, 0, 0], ["Rh", "2e", 0, 0.5, 0.5], ["Pd", "1c", 0.5, 0.5, 0], ["C", "1d", 0.5, 0.5, 0.5]]}}, "notes_on_the_results": {"notes": ["The formation energy is relative to fcc Ca, fcc Rh, fcc Pd (ferromagnetic in r²SCAN, unlike the real metal; the moments lower that metal by about 10 meV per Pd atom) and graphite.", "No lower state came from starting with parallel spins.", "Its electrons could fill whole bands, but these overlap the next by at least 1.74 eV."]}, "run_times": {"relaxation_and_ground_state": ["The learned potential PET-MAD, first guess at the structure, which DFT may not use (5 atoms): 12 s on 4 vCPUs (AMD EPYC).", "r²SCAN single point, 5 runs (5 atoms): from 6 s (432 k-points, light settings) to 9 s (1,152 k-points) on 4 vCPUs (AMD EPYC), summing to 39 s.", "r²SCAN relaxation (5 atoms, 500 k-points, 5 steps): 12 s on 4 vCPUs (AMD EPYC).", "r²SCAN single point with band energies (5 atoms, 588 k-points, bands at 283 k-points): 10 s on 4 vCPUs (AMD EPYC).", "Together these used 4.9 vCPU-minutes."]}}